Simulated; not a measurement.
{"formula": "Nb5Si3", "space_group": "I4/mcm", "property": "relaxed structure and ground state", "method": {"name": "AM05", "program": "VASP 6.6.1", "in_general": "The crystal is relaxed with density functional theory in VASP, a plane-wave PAW code, using AM05, a GGA functional, with spin. DFT starts from a learned potential's guess (PET-MAD or PET-OMat) where that lies near the starting structure, and from the starting structure too where the guess goes far. A few collinear magnetic orders are tried wherever a moment survives, and the relaxation keeps the starting symmetry unless such an order lowers it. All this is at 0 K, for perfectly ordered crystals, without zero-point energy, spin–orbit coupling, a Hubbard U or long-range dispersion forces. VASP gives the energies, forces and stresses, and our own optimiser moves the atoms and the cell, with the stress corrected for the finite cutoff."}, "values": {"volume_Å3_per_atom": 15.76, "density_g_per_cm3": 7.23, "formation_energy_eV_per_atom": -0.768, "band_gap_eV": 0.0, "magnetic_order": "none"}, "structure": {"cell": {"a": 6.54, "c": 11.792}, "sites": [["Nb", "4c", 0, 0, 0], ["Nb", "16l", 0.1661, 0.6661, 0.1492], ["Si", "4a", 0, 0, 0.25], ["Si", "8h", 0.3708, 0.8708, 0]], "relaxed_in": "AM05", "starting_structure": "a measured one from the Crystallography Open Database", "before_relaxation": {"space_group": "I4/mcm", "cell": {"a": 6.57, "c": 11.884}, "sites": [["Nb", "4c", 0, 0, 0], ["Nb", "16l", 0.166, 0.666, 0.15], ["Si", "4a", 0, 0, 0.25], ["Si", "8h", 0.375, 0.875, 0]]}}, "measured": ["Measured at an unlisted temperature: a = 6.570 Å and c = 11.884 Å (Monatshefte für Chemie 86, 859, 1955; COD 1528784). The relaxed volume is 1.7% smaller. In the measured cell, the relaxed fractional coordinates put every atom within 0.04 Å of its measured place. One Si atom's nearest Si in the measured crystal lies at 2.32 Å, and in the relaxed one those two lie 2.39 Å apart. Either the calculation or the measurement may be at fault, since published coordinates are often much less sure than the cell."], "notes_on_the_results": {"notes": ["Relaxed Nb₅Si₃: space group I4/mcm, 16 atoms in the primitive cell, 15.76 Å³ per atom, 7.23 g/cm³", "Neighbours: Nb1 has 6 Si (4 at 2.57 and 2 at 2.95 Å) and 8 Nb at 3.01 Å. Nb2 has 5 Si (1 at 2.58, 2 at 2.62 and 2 at 2.71 Å) and 11 Nb at 2.84 to 3.52 Å. Si1 has 10 Nb (8 at 2.71 and 2 at 2.95 Å). Si2 has 1 Si at 2.39 Å and 8 Nb (2 at 2.57, 2 at 2.58 and 4 at 2.62 Å).", "Formation energy: −0.768 eV per atom, from bcc Nb (space group Im-3m) and Si (space group Fd-3m).", "Magnetism: no moments. No lower state came from starting with parallel spins.", "Band gap (AM05): none, so it is a metal. The density of states at the Fermi level, averaged over about 0.1 eV, is 0.38 per eV per atom."]}, "run_times": {"this_calculation": ["VASP, AM05 single point, 4 runs (16 atoms): from 33 s (16 k-points, spin-polarised, light settings) to 4.3 min (200 k-points) on 32 vCPUs, summing to 6.8 min.", "The learned potential PET-OMat, finite-difference Hessian to precondition DFT's relaxation, 2 runs (16 atoms): 13 s each on 4 vCPUs.", "VASP, AM05 relaxation, 2 runs (16 atoms, 3 steps): 91 s (75 k-points) and 5.4 min (200 k-points) on 32 vCPUs (Intel Xeon).", "VASP, AM05 single point with band energies (16 atoms, 200 k-points, bands at 61 k-points): 3.7 min on 32 vCPUs (AMD EPYC).", "Together these used 9.3 vCPU-hours."]}}